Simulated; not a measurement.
{"formula": "C16H12CoN6S2", "space_group": "C2/c", "property": "orbital make-up of the electronic states", "method": {"name": "r²SCAN+rVV10, with Löwdin's projections of the states", "program": "our DFT code", "known_error": "In our tests on 61 crystals, our DFT code and VASP agreed within 0.05 eV on a centre and 1 point on a share nine times in ten, but another choice of orbitals often changes a share by 10 to 60% of itself, and typically moves a centre by 0.1 eV, or by 0.3 for an early metal's d and 0.7 for a metal's p."}, "notes": ["Our DFT code projects the states on free atoms' orbitals, made orthogonal by Löwdin's method, and our own script averages over energy, so counts and shares are approximate.", "A shell's centre is the mean energy of the middle 80% of its filled states, over all its element's atoms, and its marks are the means around their 10% and 90% points. Its count includes its share of the bonds, so a formally empty shell has one too.", "Energies are from the valence-band top, and states are counted down to −12 eV. A shell may have gaps between its marks, so its centre is a mean and needn't be a level. Weight in a distant band can pull a mark far out, and the centre too.", "The shares of the highest filled and the lowest empty state are means over any states that are degenerate with them. Those within 0.3 eV can differ, since a flatter band nearby can outweigh that state.", "The rest of the states lies in shells that aren't named, such as most elements' outer s, or in no orbital, as between the atoms. Most metals' empty p shells aren't projected on, so their neighbours' counts and shares take in part of that weight.", "The remaining notes are on the crystal's structure and ground state.", "Without a U, the gap in r²SCAN+rVV10 of a compound with moments on an open d shell can be several times too narrow.", "r²SCAN+rVV10 can choose the wrong magnetic order, or give one to a crystal that really has none."], "caution": "Some of these results are doubtful; see the notes after them.", "structure": {"cell": {"a": 21.742, "b": 7.47, "c": 11.004, "beta": 113.24}, "sites": [["Co", "4a", 0, 0, 0], ["C", "8f", 0.0662, 0.2974, 0.2216], ["C", "8f", 0.106, 0.0903, 0.8684], ["C", "8f", 0.1379, 0.1765, 0.6864], ["C", "8f", 0.1558, 0.1179, 0.8178], ["C", "8f", 0.188, 0.1931, 0.6387], ["C", "8f", 0.2232, 0.0871, 0.8998], ["C", "8f", 0.2276, 0.3877, 0.1484], ["C", "8f", 0.2456, 0.3368, 0.2795], ["N", "8f", 0.0468, 0.1869, 0.1391], ["N", "8f", 0.0656, 0.064, 0.9101], ["N", "8f", 0.071, 0.2163, 0.605], ["H", "8f", 0.0482, 0.2867, 0.655], ["H", "8f", 0.0684, 0.2902, 0.5249], ["H", "8f", 0.1743, 0.2381, 0.5376], ["H", "8f", 0.1755, 0.4086, 0.0849], ["H", "8f", 0.207, 0.319, 0.3176], ["H", "8f", 0.2359, 0.0459, 1.0012], ["S", "8f", 0.0934, 0.4491, 0.3362]], "relaxed_in": "r²SCAN+rVV10", "starting_structure": "a measured one from the Crystallography Open Database"}, "values": {"filled_shells": {"Co 3d": {"electrons_per_atom": 7.2, "centre_eV": -2.1, "lower_mark_eV": -5.7, "upper_mark_eV": -0.2}, "C 2p": {"electrons_per_atom": 2.5, "centre_eV": -5.34, "lower_mark_eV": -9.4, "upper_mark_eV": -1.9}, "N 2p": {"electrons_per_atom": 3.8, "centre_eV": -5.29, "lower_mark_eV": -8.7, "upper_mark_eV": -1.4}, "H 1s": {"electrons_per_atom": 0.6, "centre_eV": -6.79, "lower_mark_eV": -10.0, "upper_mark_eV": -4.1}, "S 3p": {"electrons_per_atom": 4.3, "centre_eV": -2.31, "lower_mark_eV": -6.2, "upper_mark_eV": -0.7}}, "shares_within_0.3_eV_of_the_valence_band_top_percent": {"Co 3d": 64, "S 3p": 21, "N 2p": 7, "C 2p": 6, "the rest": 1}, "shares_within_0.3_eV_of_the_conduction_band_bottom_percent": {"Co 3d": 83, "C 2p": 9, "S 3p": 6, "N 2p": 1, "the rest": 1}, "shares_of_the_highest_filled_state_percent": {"Co 3d": 60, "S 3p": 24, "N 2p": 8, "C 2p": 7, "the rest": 1}, "shares_of_the_lowest_empty_state_percent": {"Co 3d": 85, "C 2p": 8, "S 3p": 4, "H 1s": 1, "the rest": 1}, "other_spins_edge_below_the_valence_band_top_eV": 0.33, "other_spins_edge_above_the_conduction_band_bottom_eV": 1.14, "top_and_bottom_have_opposite_spins": false}, "ground_state": {"method": "r²SCAN+rVV10", "program": "our DFT code", "energy_above_hull_meV_per_atom": 237, "magnetic_order": "ferromagnetic", "kind_of_order_is_decided_in_this_method": false}, "notes_on_the_results": {"notes": ["What a shell has below the lowest energy that is counted, as in the 2s bands of N, O and F, is left out, so its count can be short. That limit may run through a band here, so the marks and centres of H 1s may depend on it.", "The remaining notes are on the crystal's structure and ground state.", "The magnetic order is undecided, since the lowest states are too close to rank with confidence."]}, "run_times": {"this_property": ["Our DFT code, r²SCAN+rVV10 single point with density of states (74 atoms, 48 k-points, 384-point k-mesh for the density of states, spin-polarised): 6.8 min on 16 vCPUs (AMD EPYC)."]}}